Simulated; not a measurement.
{"formula": "ThAsS", "space_group": "P4/nmm", "property": "plasma frequency and Fermi velocity", "method": {"name": "r²SCAN", "program": "The DFT code and BoltzTraP2 26.3.1", "known_error": "In our tests on 28 metals, its plasma frequencies missed the measured ones by 13% in the median and were mostly too high, most of all in the magnets Fe and FeSn, at 1.7 and 2.6 times the measured."}, "notes": ["BoltzTraP2 interpolated the bands from 918 irreducible k-points. The sums over the Fermi surface are at 300 K, without spin–orbit coupling. The plasma frequency is Drude's, unscreened. All electrons are taken to have one mean free path λ, which isn't calculated. Correlations that make electrons heavier are left out."], "structure": {"origin_choice": 2, "cell": {"a": 4.027, "c": 8.35}, "sites": [["Th", "2c", 0.25, 0.25, 0.2787], ["As", "2a", 0.75, 0.25, 0], ["S", "2c", 0.25, 0.25, 0.6321]], "relaxed_in": "r²SCAN", "starting_structure": "a calculated one from the Materials Project"}, "values": {"plasma_frequency_eV": 5.21, "rms_fermi_velocity_1e5_m_per_s": 8.58, "resistivity_times_mean_free_path_1e-16_ohm_m2": 16.9, "lowest_plasma_frequency_eV": 1.52, "highest_plasma_frequency_eV": 6.29, "resistivity_times_mean_free_path_along_best_axis_1e-16_ohm_m2": 12.0, "resistivity_times_mean_free_path_along_worst_axis_1e-16_ohm_m2": 93.1}, "ground_state": {"method": "r²SCAN", "program": "dft", "energy_above_hull_meV_per_atom": 29, "magnetic_order": "none"}, "notes_on_the_results": {"notes": ["The plasma frequency is 6.29 eV in the ab plane and 1.52 along c, with a root mean square of 5.21. On their own k-mesh, these sums have 0.32 states per eV and atom at the Fermi level.", "The resistivity times λ is 12.0 × 10⁻¹⁶ Ω m² in the ab plane and 93.1 along c, with a harmonic mean of 16.9."]}, "run_times": {"this_property": ["r²SCAN single point with band energies, 2 runs (6 atoms, 384 k-points): 14 s (bands at 65 k-points) and 18 s (bands at 160 k-points) on 4 vCPUs (AMD EPYC).", "r²SCAN single point with band energies, 5 runs (6 atoms, 384 k-points): from 8 s (bands at 360 k-points) to 11 s (bands at 918 k-points) on 16 vCPUs (AMD EPYC), summing to 47 s.", "BoltzTraP2, band interpolation and Boltzmann transport, 4 runs (6 atoms, 4 bands): from 6 s (65 irreducible k-points) to 8 s (918 irreducible k-points) on 4 vCPUs (AMD EPYC), summing to 27 s.", "Together these used 16 vCPU-minutes."]}}